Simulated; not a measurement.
{"stack_from_the_bottom_up": "Ir(111) | about 10 Å of melt-quenched TaN | Ir(111)", "subject": "The electrical resistance and the adhesion of a thin melt-quenched film between two conductors, as at the floor of a via in a chip's wiring.", "series": ["Conductors on both sides of about 10 Å of melt-quenched TaN (what changes is the conductor)", "Films of melt-quenched TaN between two crystals of Ir(111) (what changes is the film's thickness)", "Liners between two crystals of Ir(111) (what changes is the liner, which is one sheet, a film of about 1 nm, or a few such films)"], "method": {"structure": "Plane-wave PAW r²SCAN in our DFT code, at 0 K, with a smooth cutoff centred on 570 eV and no spin–orbit coupling. The slab has 184 atoms and 77 Å², with vacuum beyond it and a dipole correction. Its crystals share one plane lattice, at which each bulk was relaxed along the normal. Each lead's outer planes keep that bulk's spacing, and the upper ones move as one block. The rest was relaxed with 12 k-points in the plane and 0.2 eV of Gaussian smearing, without spin.", "search": "The film's atoms were placed at random and heated to 5250 K between frozen leads, at a chosen density, on the learned potential PET-MAD-XS. It was cooled at once or within up to 7 ps (with every mass set to 40 u), and then briefly warmed to 700 K with the leads and its thickness free. Of 45 such quenches, PET-MAD picked the lowest that kept both leads whole and were nowhere much ordered, or else the least ordered. r²SCAN relaxed 3, which can order one further, and its lowest is given. So they're small samples of a very fast quench, chosen against order, and neither the film's lowest form nor a deposited film.", "resistance": "Landauer transmission at zero bias between two semi-infinite perfect crystals, from plane-wave PAW DFT in our DFT code, in r²SCAN, PBEsol and LAK (the meta-GGA of Lebeda, Aschebrock and Kümmel), all on one structure. The junction's potential comes from a slab of 304 atoms, with about 15 Å or more of each crystal, k-points that span 38 Å or more, a Gaussian smearing of 0.1 eV and no search for lower electronic states. Each crystal's potential comes from a bulk run of its own. The plane waves fade out smoothly around 570 eV in r²SCAN, 480 eV in PBEsol and 570 eV in LAK. The conductance per area, G, is averaged over the electrons' energies at 300 K, with the atoms at rest, and is summed over 74 inequivalent k-points in r²SCAN, on a fixed mesh of 12×12. With G₁ and G₂ the perfect crystals' ballistic conductances, the specific resistance is 1/G − (1/G₁ + 1/G₂)/2, a formula that takes the arriving electrons' directions to be randomised. 1 fΩ m² is 10⁻¹⁵ Ω m².", "adhesion": "The stack is parted at the weakest rigid cut that was found, which may run through the film, along one of its faces or just inside a lead. The rigid work of separation leaves each half's atoms as they were. The potentials ranked 66 partings, and r²SCAN their best 3. The relaxed work is the same cut's, and is lowered by any energy that the quenched film frees by rearranging, so that cut or another may relax to much less. The whole film is also parted rigidly from each lead, which strips off any of its light atoms that have bonded to that lead, and can leave one with no neighbour. Each half keeps the stack's plane lattice, and for the relaxed work was shaken and relaxed by r²SCAN, with no search for reconstructions. The energies are single points with 24 k-points and 0.15 eV of smearing, extrapolated to none, each with a search for lower electronic states, which tries other magnetic orders in r²SCAN only. PBEsol and RPBE use r²SCAN's structures, scaled evenly to their own mean volume of the two leads."}, "checks_and_errors": {"resistance": "This method missed its lab check. On sharp joins of 27 pairs of elemental metals, the main method differed from the resistances measured in cold, mostly sputtered multilayers by a factor of 1.8 on average, with 16 too high, and several off by over threefold. A magnet counted by a quarter of the sum of its two spins' resistances. Without the 4 pairs that mix most in those samples the mean factor was 1.6. Where two pairs' measurements differ by over 75%, it ordered them rightly 83% of the time. Through a layer of h-BN it was many orders of magnitude under the one measurement, whose transferred sheet may not have been in clean contact. We found no usable measurement for a conducting liner, a residue or a compound's join. As a second code, SIESTA with TBtrans repeated 88 of our smaller junctions in PBEsol, on the same structures and by the same formula. Of those, 53 had a liner or residue, and 81 were drawn at random. It gave no result on 2 more. It hadn't finished 2 more. Our DFT code's whole resistance differed from SIESTA's by a median 1.9%, and by at most 17%.", "adhesion": "Works of adhesion missed our lab check, on 12 similar pairs, nearly all with Cu. Clean cells at 0 K differed from the measurements, most of which were made hot, by 99% of their size on average (10 too high).", "our_tests_of_these_stacks": "In 12 stacks without a quenched film, longer leads with refined k-points moved the resistance by under 4%, but by 9% through graphene, and in eight denser k-points moved the work by under 1%. The other samples show how much the arrangement matters. No wider repeat or slower quench was tried.", "limits": "Each sample is one small periodic patch, whose atoms are at rest. Semilocal functionals can make an oxide or a nitride conduct too well."}, "layers_in_r²SCAN": {"lower Ir": {"crystal": "fcc", "surface_cells": 12, "principal_strains_in_the_plane_percent": [0.0, 0.0], "strain_along_the_normal_percent": 0.0}, "TaN": {"atoms": {"Ta": 32, "N": 32}, "atoms_per_nm2": 83.3, "range_of_their_heights_A": 8.35}, "upper Ir": {"crystal": "fcc", "surface_cells": 12, "principal_strains_in_the_plane_percent": [0.0, 0.0], "strain_along_the_normal_percent": 0.0, "least_angle_between_its_closest_rows_and_those_of_the_crystal_below_deg": 0, "orientation": "the lower lead's"}}, "resistance": {"by_method": {"r²SCAN": {"specific_resistance_fOhm_m2": 6.48, "conductance_per_fOhm_m2": 0.1427, "perfect_crystal's_ballistic_conductance_per_fOhm_m2": 1.9, "percent_of_channels_reflected": 92.5, "change_in_the_resistance_on_every_other_k_point_percent": 0.4}, "PBEsol": {"specific_resistance_fOhm_m2": 5.73, "conductance_per_fOhm_m2": 0.1599, "perfect_crystal's_ballistic_conductance_per_fOhm_m2": 1.93, "percent_of_channels_reflected": 91.7, "change_in_the_resistance_on_every_other_k_point_percent": -0.1}, "LAK": {"specific_resistance_fOhm_m2": 7.09, "conductance_per_fOhm_m2": 0.1311, "perfect_crystal's_ballistic_conductance_per_fOhm_m2": 1.86, "percent_of_channels_reflected": 93.0, "change_in_the_resistance_on_every_other_k_point_percent": -0.7}, "PBEsol+SOC": {"no_result": "It ran out of memory."}}, "range_across_methods_as_percent_of_their_mean": 21.1, "what_it_adds_to_a_via_of_10_by_10_nm_in_r²SCAN_ohm": 64.8}, "adhesion": {"the weakest cut": {"rigid_work_of_separation_J_m2": {"r²SCAN": 3.73, "PBEsol": 4.09, "RPBE": 2.98}, "relaxed_work_of_separation_J_m2": {"r²SCAN": 3.5, "PBEsol": 3.9, "RPBE": 2.78}, "where": "The cut leaves the film whole, and tears 12 Ir from the upper lead (whose planes have 12).", "work_functions_of_the_relaxed_faces_in_r²SCAN_eV": {"lower half": 5.0, "upper half": 5.53}}, "lower Ir | TaN": {"rigid_work_of_parting_the_whole_film_from_that_lead_J_m2": {"r²SCAN": 6.76, "PBEsol": 6.82, "RPBE": 5.84}}, "TaN | upper Ir": {"rigid_work_of_parting_the_whole_film_from_that_lead_J_m2": {"r²SCAN": 6.81, "PBEsol": 6.88, "RPBE": 5.89}}}, "other_samples": [{"upper_lead's_orientation": "turned by 180° about the normal from the given form's", "r²SCAN_energy_over_the_given_form_J_m2": 0.205, "r²SCAN_specific_resistance_fOhm_m2": 5.91, "r²SCAN_rigid_work_of_separation_J_m2": 3.88, "r²SCAN_relaxed_work_of_separation_J_m2": 3.67, "notes": ["The film is partly ordered.", "The cut leaves the film whole, and tears 12 Ir from the upper lead (whose planes have 12).", "As the halves relaxed, none of the film's 64 atoms moved by over 0.5 Å, and the furthest went 0.1 Å."]}, {"r²SCAN_energy_over_the_given_form_J_m2": 0.512, "r²SCAN_specific_resistance_fOhm_m2": 5.74, "r²SCAN_rigid_work_of_separation_J_m2": 3.89, "r²SCAN_relaxed_work_of_separation_J_m2": 3.67, "notes": ["The film is disordered, apart from any layering.", "The cut leaves the film whole, and tears 12 Ir from the upper lead (whose planes have 12).", "As the halves relaxed, none of the film's 64 atoms moved by over 0.5 Å, and the furthest went 0.4 Å."]}], "with_copper_for_comparison": {"Cu(111) | about 10 Å of melt-quenched TaN | Cu(111)": {"specific_resistance_fOhm_m2": {"r²SCAN": 3.24, "PBEsol": 3.06, "LAK": 3.36}, "rigid_work_of_separation_J_m2": {"r²SCAN": 2.69, "PBEsol": 2.88, "RPBE": 2.06}, "notes": ["The cut parts the whole film cleanly from the upper lead."]}}, "bonds_and_charges_in_r²SCAN": {"TaN": {"its_atoms": {"N": {"atoms": 32, "mean_bader_charge_e": -1.63}, "Ta": {"atoms": 32, "mean_bader_charge_e": 1.96}}, "their_neighbours": {"N-N": {"shortest_A": 1.44, "within_1.7_A": {"for_each_atom": 0.1, "mean_A": 1.44}}, "N-Ta": {"shortest_A": 1.94, "within_2.59_A": {"for_each_atom": 4.5, "mean_A": 2.17}}, "N-Ir": {"shortest_A": 2.99}, "Ta-N": {"shortest_A": 1.94, "within_2.59_A": {"for_each_atom": 4.5, "mean_A": 2.17}}, "Ta-Ta": {"shortest_A": 2.78, "within_3.48_A": {"for_each_atom": 6.6, "mean_A": 3.13}}, "Ta-Ir": {"shortest_A": 2.49, "within_3.43_A": {"for_each_atom": 1.7, "mean_A": 2.8}}}, "the_leads'_atoms_that_it_touches_beyond_that_range": {"Ir": {"atoms": 24, "mean_bader_charge_e": -0.43}}}, "the leads' deeper relaxed planes": {"lower Ir": {"Ir": {"atoms": 24, "mean_bader_charge_e": 0.0}}, "upper Ir": {"Ir": {"atoms": 24, "mean_bader_charge_e": 0.0}}}, "net_bader_charge_e_per_nm2": {"lower Ir": -6.6, "TaN": 13.5, "upper Ir": -6.9}}, "notes": ["The film is partly ordered: in its most ordered slice of 16 heavy atoms, the strongest Bragg peak off the normal has 0.85 of a lattice's amplitude, against 0.69 for random places.", "Of its 32 N atoms, the lower lead bonds to none and the upper to none.", "As the halves relaxed, none of the film's 64 atoms moved by over 0.5 Å, and the furthest went 0.2 Å.", "The stack has 1 N-N bond."], "structure": {"about": "The relaxed slab. Its first 24 atoms and its next 24 are perfect crystal, which the lower and the upper lead continue.", "cell_A": [[9.4182, 0.0, 0.0], [-4.7091, 8.1564, 0.0], [0.0, 0.0, 44.0]], "atoms_A": [["Ir", -3.139, 5.438, 8.72], ["Ir", 1.57, 0.0, 8.72], ["Ir", 1.57, 2.719, 8.72], ["Ir", 1.57, 5.438, 8.72], ["Ir", 6.279, 0.0, 8.72], ["Ir", 6.279, 2.719, 8.72], ["Ir", -0.785, 4.078, 8.72], ["Ir", -0.785, 6.797, 8.72], ["Ir", 3.924, 1.359, 8.72], ["Ir", 3.924, 4.078, 8.72], ["Ir", 3.924, 6.797, 8.72], ["Ir", -0.785, 1.359, 8.72], ["Ir", -3.924, 6.797, 6.5], ["Ir", 0.785, 1.359, 6.5], ["Ir", 0.785, 4.078, 6.5], ["Ir", 0.785, 6.797, 6.5], ["Ir", 5.494, 1.359, 6.5], ["Ir", 5.494, 4.078, 6.5], ["Ir", -1.57, 5.438, 6.5], ["Ir", 3.139, 0.0, 6.5], ["Ir", 3.139, 2.719, 6.5], ["Ir", 3.139, 5.438, 6.5], ["Ir", 7.849, 0.0, 6.5], ["Ir", -1.57, 2.719, 6.5], ["Ir", 1.798, 7.466, 34.594], ["Ir", 6.507, 2.029, 34.594], ["Ir", 6.507, 4.747, 34.594], ["Ir", -2.911, 7.466, 34.594], ["Ir", 1.798, 2.029, 34.594], ["Ir", 1.798, 4.747, 34.594], ["Ir", 4.153, 6.107, 34.594], ["Ir", 8.862, 0.669, 34.594], ["Ir", -0.556, 3.388, 34.594], ["Ir", -0.556, 6.107, 34.594], ["Ir", 4.153, 0.669, 34.594], ["Ir", 4.153, 3.388, 34.594], ["Ir", 2.583, 6.107, 36.814], ["Ir", 7.292, 0.669, 36.814], ["Ir", 7.292, 3.388, 36.814], ["Ir", -2.126, 6.107, 36.814], ["Ir", 2.583, 0.669, 36.814], ["Ir", 2.583, 3.388, 36.814], ["Ir", 4.938, 4.747, 36.814], ["Ir", 4.938, 7.466, 36.814], ["Ir", 0.229, 2.029, 36.814], ["Ir", 0.229, 4.747, 36.814], ["Ir", 0.229, 7.466, 36.814], ["Ir", 4.938, 2.029, 36.814], ["Ir", 8.621, 1.344, 15.276], ["Ir", -0.808, 4.057, 15.336], ["Ir", -0.791, 6.798, 15.408], ["Ir", 3.912, 1.383, 15.29], ["Ir", 3.918, 4.076, 15.207], ["Ir", 3.966, 6.81, 15.345], ["Ir", -3.101, 8.148, 15.565], ["Ir", 1.558, 2.721, 15.539], ["Ir", 1.574, 5.43, 15.621], ["Ir", 1.582, 8.134, 15.521], ["Ir", 6.299, 2.757, 15.462], ["Ir", -3.14, 5.441, 15.647], ["Ir", -1.569, 2.726, 13.11], ["Ir", -1.562, 5.451, 13.161], ["Ir", -1.563, 8.141, 13.149], ["Ir", 3.125, 2.7, 13.083], ["Ir", 3.128, 5.441, 13.124], ["Ir", 7.839, 0.004, 13.129], ["Ir", 0.794, 1.369, 13.144], ["Ir", 0.788, 4.088, 13.14], ["Ir", 0.805, 6.788, 13.182], ["Ir", 5.507, 1.353, 13.123], ["Ir", 5.504, 4.078, 13.115], ["Ir", -3.918, 6.796, 13.15], ["Ir", -2.356, 4.093, 10.912], ["Ir", -2.363, 6.795, 10.923], ["Ir", 2.345, 1.344, 10.907], ["Ir", 2.353, 4.081, 10.911], ["Ir", 2.355, 6.797, 10.918], ["Ir", 7.066, 1.36, 10.911], ["Ir", 0.003, 2.723, 10.913], ["Ir", -0.002, 5.443, 10.92], ["Ir", 4.707, -0.008, 10.926], ["Ir", 4.711, 2.716, 10.908], ["Ir", 4.713, 5.443, 10.913], ["Ir", 0.006, -0.001, 10.915], ["Ir", 4.124, 3.409, 27.924], ["Ir", 4.144, 6.142, 27.926], ["Ir", 8.832, 0.713, 27.967], ["Ir", -0.594, 3.395, 27.676], ["Ir", -0.609, 6.119, 28.0], ["Ir", 4.198, 0.65, 27.973], ["Ir", 6.488, 2.067, 27.544], ["Ir", 6.486, 4.788, 27.33], ["Ir", -2.933, 7.471, 27.963], ["Ir", 1.805, 2.008, 28.09], ["Ir", 1.783, 4.766, 27.909], ["Ir", 1.779, 7.417, 27.93], ["Ir", 4.951, 2.055, 30.148], ["Ir", 4.958, 4.739, 30.119], ["Ir", 4.935, 7.467, 30.186], ["Ir", 0.213, 2.026, 30.19], ["Ir", 0.212, 4.755, 30.165], ["Ir", 0.244, 7.469, 30.212], ["Ir", 7.284, 0.663, 30.164], ["Ir", 7.297, 3.385, 30.126], ["Ir", -2.138, 6.083, 30.178], ["Ir", 2.605, 0.636, 30.244], ["Ir", 2.577, 3.396, 30.205], ["Ir", 2.602, 6.095, 30.215], ["Ir", 5.729, 0.685, 32.4], ["Ir", 5.73, 3.39, 32.392], ["Ir", 5.718, 6.097, 32.395], ["Ir", 1.008, 0.667, 32.403], ["Ir", 0.997, 3.391, 32.399], ["Ir", 1.015, 6.103, 32.404], ["Ir", 3.369, 7.469, 32.398], ["Ir", 8.065, 2.039, 32.39], ["Ir", -1.349, 4.737, 32.4], ["Ir", -1.335, 7.453, 32.41], ["Ir", 3.373, 2.035, 32.401], ["Ir", 3.376, 4.736, 32.402], ["N", -2.259, 3.899, 20.553], ["N", -0.046, 3.639, 24.418], ["Ta", 4.838, 0.072, 20.276], ["N", 3.856, 5.075, 20.711], ["N", 3.354, 6.7, 18.273], ["Ta", 4.748, 3.39, 25.465], ["N", -0.981, 2.417, 18.284], ["N", 5.849, 5.309, 18.788], ["N", 3.596, 2.718, 22.256], ["Ta", 3.751, 4.875, 22.872], ["N", -0.221, 2.04, 21.395], ["N", 2.96, 6.878, 22.41], ["Ta", -3.04, 5.258, 24.139], ["N", 1.262, 0.273, 18.518], ["N", 5.631, 1.821, 20.893], ["Ta", 5.908, 5.858, 21.014], ["Ta", 5.373, 2.003, 22.939], ["N", 0.453, 4.473, 21.91], ["Ta", 8.816, 0.409, 17.671], ["N", 7.885, 0.009, 24.848], ["Ta", 7.542, 1.882, 20.111], ["N", 0.872, 1.254, 25.178], ["Ta", 2.679, 5.85, 25.616], ["N", 2.746, 3.907, 24.473], ["Ta", 1.544, 3.011, 22.945], ["N", 3.136, 2.491, 20.915], ["N", 6.55, 0.397, 18.904], ["N", -2.23, 7.077, 24.758], ["N", 4.045, 0.128, 18.293], ["N", -1.91, 5.528, 22.461], ["N", 1.082, 6.395, 20.243], ["N", -0.758, 5.414, 18.351], ["Ta", 4.213, 5.098, 17.506], ["N", 0.138, 8.107, 22.462], ["N", 4.055, 3.086, 18.201], ["N", -1.773, 7.319, 20.627], ["Ta", -2.286, 3.951, 17.761], ["N", 1.618, 0.91, 22.602], ["Ta", 3.041, 7.188, 20.219], ["Ta", 4.989, 3.457, 19.962], ["Ta", -2.27, 6.852, 17.788], ["N", 1.544, 2.783, 19.117], ["Ta", 5.081, 7.474, 25.707], ["Ta", -1.775, 7.624, 22.744], ["Ta", 1.004, 6.774, 17.84], ["Ta", 2.884, 0.714, 25.82], ["Ta", -1.295, 3.394, 22.629], ["Ta", -0.624, 5.368, 25.622], ["Ta", 1.463, 3.165, 25.853], ["N", 4.474, 1.368, 24.716], ["Ta", 8.902, 0.332, 22.682], ["Ta", 1.348, 1.116, 20.462], ["Ta", 5.448, 1.564, 17.57], ["N", 6.663, 3.099, 24.191], ["Ta", 0.503, 3.828, 17.73], ["Ta", 5.972, 0.254, 25.697], ["Ta", 1.956, 4.261, 20.424], ["Ta", 1.127, 6.32, 22.715], ["Ta", -1.132, 2.045, 25.394], ["N", 4.512, 5.556, 24.828], ["N", 0.832, 6.501, 24.696], ["Ta", -0.813, 5.357, 20.535], ["Ta", 2.578, 1.664, 17.652], ["N", 4.924, 7.599, 20.9]]}, "run_times": ["r²SCAN relaxation of a bulk crystal, in our DFT code (1 atoms): 6 s on 8 vCPUs (AMD EPYC).", "r²SCAN relaxation of the bulk crystals on their common plane lattice, in our DFT code (1 atoms): 9 s on 8 vCPUs (AMD EPYC).", "melting and quenching of the film with the learned potentials PET-MAD-XS and PET-MAD (184 atoms): 1,381 s on 16 vCPUs (AMD EPYC).", "r²SCAN relaxation of the stack, in our DFT code (184 atoms): 128 s on one H100.", "r²SCAN relaxation of the stack, in our DFT code, 2 runs (184 atoms): 172 to 193 s each on one H200.", "r²SCAN single point, in our DFT code, 31 runs (48 to 184 atoms): 41 to 467 s each on one H200.", "search for the weakest rigid cut with the learned potentials PET-MAD-XS and PET-MAD, 3 runs (184 atoms): 98 to 136 s each on 16 vCPUs (AMD EPYC).", "r²SCAN relaxation of one of the parted halves, in our DFT code, 6 runs (48 to 136 atoms): 11 to 62 s each on one H200.", "PBEsol relaxation of a bulk crystal, in our DFT code (1 atoms): 5 s on 8 vCPUs (AMD EPYC).", "PBEsol single point, in our DFT code, 9 runs (48 to 184 atoms): 22 to 82 s each on one H200.", "RPBE relaxation of a bulk crystal, in our DFT code (1 atoms): 5 s on 8 vCPUs (AMD EPYC).", "RPBE single point, in our DFT code, 9 runs (48 to 184 atoms): 22 to 188 s each on one H200.", "r²SCAN transmission in our DFT code, 3 runs (304 atoms): 210 to 225 s each on one H200.", "PBEsol transmission in our DFT code (304 atoms): 184 s on one H200.", "LAK transmission in our DFT code (304 atoms): 228 s on one H200.", "transmission in our DFT code, with no result as it ran out of memory: 241 s on one H200.", "PBEsol+SOC transmission in our DFT code, in which at least one calculation stopped for want of memory, 2 runs: 3 s each on 32 vCPUs (AMD EPYC, Intel Xeon)."]}